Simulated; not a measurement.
{"formula": "BiIn2GaSe6", "space_group": "C2/c", "property": "orbital make-up of the electronic states", "method": {"name": "r²SCAN+rVV10, with Löwdin's projections of the states", "program": "our DFT code", "known_error": "In our tests on 61 crystals, our DFT code and VASP agreed within 0.05 eV on a centre and 1 point on a share nine times in ten, but another choice of orbitals often changes a share by 10 to 60% of itself, and typically moves a centre by 0.1 eV, or by 0.3 for an early metal's d and 0.7 for a metal's p."}, "notes": ["Our DFT code projects the states on free atoms' orbitals, made orthogonal by Löwdin's method, and our own script averages over energy, so counts and shares are approximate.", "A shell's centre is the mean energy of the middle 80% of its filled states, over all its element's atoms, and its marks are the means around their 10% and 90% points. Its count includes its share of the bonds, so a formally empty shell has one too.", "Energies are from the valence-band top, and states are counted down to −17 eV. A shell may have gaps between its marks, so its centre is a mean and needn't be a level. Weight in a distant band can pull a mark far out, and the centre too.", "The shares of the highest filled and the lowest empty state are means over any states that are degenerate with them. Those within 0.3 eV can differ, since a flatter band nearby can outweigh that state.", "The rest of the states lies in shells that aren't named, such as most elements' outer s, or in no orbital, as between the atoms.", "These states are calculated without spin–orbit coupling, which would split Bi 6p, In 5p and Se 4p.", "The remaining notes are on the crystal's structure and ground state.", "Without spin–orbit coupling, the gap in r²SCAN+rVV10 of a compound of Pb, Bi or Po can be far wider than the real one, as it is in PbTe and Bi₂Te₃.", "With spin–orbit coupling a gap in r²SCAN+rVV10 is usually too narrow, so it needn't be nearer the real one than the gap without."], "caution": "The crystal's structure or ground state is in some doubt; see the notes after the results.", "values": {"filled_shells": {"Bi 6s": {"electrons_per_atom": 2.0, "centre_eV": -9.98, "lower_mark_eV": -13.3, "upper_mark_eV": -3.5}, "Bi 6p": {"electrons_per_atom": 2.2, "centre_eV": null, "lower_mark_eV": null, "upper_mark_eV": -1.6}, "In 5s": {"electrons_per_atom": 1.0, "centre_eV": -5.91, "lower_mark_eV": -12.1, "upper_mark_eV": -3.6}, "In 5p": {"electrons_per_atom": 1.6, "centre_eV": null, "lower_mark_eV": null, "upper_mark_eV": -1.6}, "Ga 4s": {"electrons_per_atom": 1.0, "centre_eV": -7.02, "lower_mark_eV": -13.4, "upper_mark_eV": -4.4}, "Ga 4p": {"electrons_per_atom": 1.7, "centre_eV": null, "lower_mark_eV": null, "upper_mark_eV": -1.5}, "Se 4p": {"electrons_per_atom": 4.5, "centre_eV": -2.22, "lower_mark_eV": -5.0, "upper_mark_eV": -0.6}}, "shares_within_0.3_eV_of_the_valence_band_top_percent": {"Se 4p": 88, "Bi 6s": 6, "In 5p": 1, "Bi 6p": 1, "Ga 4p": 1, "the rest": 3}, "shares_within_0.3_eV_of_the_conduction_band_bottom_percent": {"Se 4p": 31, "In 5s": 24, "Bi 6p": 23, "Ga 4p": 7, "In 5p": 2, "the rest": 12}, "shares_of_the_highest_filled_state_percent": {"Se 4p": 88, "Bi 6s": 6, "In 5p": 1, "Ga 4p": 1, "Bi 6p": 1, "the rest": 3}, "shares_of_the_lowest_empty_state_percent": {"Se 4p": 31, "In 5s": 25, "Bi 6p": 22, "Ga 4p": 9, "In 5p": 1, "the rest": 12}}, "structure": {"cell": {"a": 12.893, "b": 13.524, "c": 7.109, "beta": 111.88}, "sites": [["Bi", "4e", 0, 0.0943, 0.25], ["In", "8f", 0.1067, 0.4114, 0.1446], ["Ga", "4e", 0, 0.8272, 0.25], ["Se", "8f", 0.1329, 0.0642, 0.6788], ["Se", "8f", 0.1331, 0.2294, 0.0718], ["Se", "8f", 0.1234, 0.4102, 0.5262]], "relaxed_in": "r²SCAN+rVV10", "starting_structure": "a calculated one from the Alexandria database"}, "ground_state": {"method": "r²SCAN+rVV10", "program": "our DFT code", "energy_above_hull_meV_per_atom": 73, "magnetic_order": "none"}, "notes_on_the_results": {"notes": ["Part of Bi 6p lies far down, among the s bands, which pull its lower mark down to −9.6 eV, and can pull its centre too, which comes out at −3.44 eV, so neither is given as a value.", "Part of In 5p lies far down, among the s bands, which pull its lower mark down to −12.8 eV, and can pull its centre too, which comes out at −5.39 eV, so neither is given as a value.", "Part of Ga 4p lies far down, among the s bands, which pull its lower mark down to −12.9 eV, and can pull its centre too, which comes out at −5.74 eV, so neither is given as a value.", "The remaining notes are on the crystal's structure and ground state.", "The crystal's strongest bonds, judged by their lengths, formed layers before its relaxation, and now form a three-dimensional network.", "The ground state's band edges weren't searched for again with spin–orbit coupling, so its gap with that may be too wide."]}, "run_times": {"this_property": ["Our DFT code, r²SCAN+rVV10 single point with density of states (20 atoms, 36 k-points, 441-point k-mesh for the density of states): 97 s on 16 vCPUs (AMD EPYC)."]}}